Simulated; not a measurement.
{"formula": "LaCr(AsO4)2", "space_group": "P-3m1", "property": "effective masses", "method": {"name": "r²SCAN+U without spin–orbit coupling or phonons, as the bare bands' conductivity masses, averaged over each edge's carriers at 300 K", "program": "The DFT code and BoltzTraP2 26.3.1"}, "notes": ["A carrier's mass is the harmonic mean over directions.", "The distance to the next band is the least at one k-point, among the states within 0.1 eV of the edge.", "The masses are averaged over magnetic domains.", "The moments are held in their order, which a real crystal may have lost at 300 K. Another order, even of nearly the same energy, can halve or double a heavy mass.", "Values are capped at 50 mₑ. A heavier mass is only rough, and the interpolation's noise can make it far too light.", "These masses can depend strongly on the U, and with the same U two codes differed by a quarter in one of our tests. Real carriers in such a crystal may hop as small polarons, which are left out.", "The remaining notes are on the crystal's structure and ground state.", "In our tests on oxides, the gap in r²SCAN with a U missed measured ones by 0.5 eV on average, and was about as often too wide as too narrow.", "r²SCAN+U can choose the wrong magnetic order, or give one to a crystal that really has none."], "caution": "Some of these results are doubtful; see the notes after them.", "values": {"electron_mass_mₑ": 3.3, "electron_masses_by_direction_mₑ": {"in the ab plane": 2.2, "along c": "over 50"}, "electron_density_of_states_mass_mₑ": 5.8, "effective_density_of_conduction_states_at_300_K_per_cm3": 3.5e+20, "distance_to_the_next_conduction_band_of_its_spin_eV": 0.18, "hole_mass_mₑ": 7.4, "hole_masses_by_direction_mₑ": {"in the ab plane": 5.0, "along c": "over 50"}, "hole_density_of_states_mass_mₑ": 12, "effective_density_of_valence_states_at_300_K_per_cm3": 1e+21, "distance_to_the_next_valence_band_of_its_spin_eV": 0.04}, "structure": {"cell": {"a": 5.335, "c": 6.779}, "sites": [["La", "1a", 0, 0, 0], ["Cr", "1b", 0, 0, 0.5], ["As", "2d", "1/3", "2/3", 0.2378], ["O", "2d", "1/3", "2/3", 0.9915], ["O", "6i", 0.1593, 0.8407, 0.3086]], "relaxed_in": "r²SCAN+U (U = 1 eV on Cr)", "starting_structure": "a calculated one from the Alexandria database"}, "ground_state": {"method": "r²SCAN+U", "program": "dft", "energy_above_hull_meV_per_atom": 90, "magnetic_order": "antiferromagnetic"}, "notes_on_the_results": {"notes": ["Electrons: 2.24 mₑ in the ab plane and 83 along c, with a harmonic mean of 3.31. Their density-of-states mass, with all bands and valleys, is 5.84 mₑ. At the edge's own wavevector, the next band of its spin lies 0.31 eV higher. Among the states within 0.1 eV of the edge, that vertical distance falls to about 0.18 eV.", "Holes: 5.00 mₑ in the ab plane and 210 along c, with a harmonic mean of 7.41. Their density-of-states mass, with all bands and valleys, is 11.7 mₑ. At the edge's own wavevector, the next band of its spin lies 0.24 eV lower. Among the states within 0.1 eV of the edge, that vertical distance falls to about 0.04 eV.", "The magnetic cell is twice as large as the crystal's primitive cell. That folds the bands, so the next band can be the same one, brought from another wavevector."], "on_the_method": {"known_error": "We have no test on magnets or on bands as narrow as its electrons' and holes', whose masses depend strongly on the functional and the U, and whose real carriers often hop as small polarons."}}, "run_times": {"this_property": ["r²SCAN+U single point with band energies, 6 runs (24 atoms, 144 k-points, spin-polarised): from 15 s (bands at 2 k-points) to 93 s (bands at 320 k-points) on 16 vCPUs (AMD EPYC), summing to 5.4 min.", "BoltzTraP2, band interpolation and Boltzmann transport (24 atoms, 10 bands, 365 irreducible k-points): 9 s on 4 vCPUs (AMD EPYC).", "Together these used 86 vCPU-minutes."]}}